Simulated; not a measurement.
{"material": "amorphous Si₂₉In₂₀Te₅₁", "nominal_atomic_percent": {"In": 20.0, "Si": 29.0, "Te": 51.0}, "how_its_cells_were_made": "A learned potential (a NEP) cooled 6 melts of about 100 atoms (starting temperature 1200 K) at 0.7 K/ps, under 0.3 GPa, and another, PET-MAD, annealed them. VASP, in r²SCAN+rVV10 without spin, then relaxed each glass's atoms and volume at 0 K. The melts were cooled under a load, which was chosen to bring six trial glasses near their measured densities. So fast a quench leaves more disorder than a real glass has, and the composition may really crystallise or unmix.", "cell": "Number 6 of 6. One cell's values scatter about the glass's.", "atoms_in_the_cell": {"In": 20, "Si": 29, "Te": 51}, "structure": {"method": "A learned potential's quench, last relaxed in r²SCAN+rVV10 by our DFT code.", "cubic_cell_side_angstrom": 14.776, "positions_angstrom": {"In": [[0.97, 13.28, 3.1], [10.66, 3.12, 13.71], [7.73, 0.99, 8.81], [12.37, 14.14, 1.63], [4.88, 10.83, 9.97], [3.25, 10.66, 7.11], [7.17, 11.99, 7.08], [4.27, 2.24, 6.68], [5.36, 1.1, 14.03], [11.45, 8.22, 14.49], [4.21, 5.61, 14.76], [3.81, 14.12, 2.25], [12.25, 11.88, 13.15], [10.85, 4.79, 9.09], [10.75, 0.22, 5.06], [0.37, 8.34, 1.96], [14.69, 12.95, 6.4], [5.21, 4.61, 11.53], [0.26, 3.12, 1.65], [2.04, 3.11, 12.97]], "Si": [[12.25, 7.7, 6.85], [10.75, 9.24, 7.57], [7.39, 7.03, 3.56], [0.4, 9.46, 12.8], [2.23, 14.16, 5.69], [8.69, 12.53, 14.75], [11.23, 3.51, 3.3], [7.8, 3.85, 5.9], [6.88, 4.97, 7.73], [13.81, 2.37, 11.15], [9.05, 13.99, 12.91], [7.59, 13.38, 1.94], [14.4, 8.61, 6.73], [7.77, 6.75, 13.1], [10.83, 6.42, 5.37], [0.59, 0.98, 8.9], [14.24, 9.91, 8.75], [5.07, 7.96, 0.81], [7.28, 8.44, 14.71], [13.07, 6.05, 8.31], [8.69, 7.46, 5.47], [3.73, 9.73, 14.74], [7.59, 7.22, 7.52], [12.35, 6.54, 3.56], [14.3, 5.49, 4.4], [8.28, 13.07, 10.87], [13.87, 9.02, 10.89], [7.36, 10.73, 13.87], [5.23, 11.5, 14.51]], "Te": [[2.5, 1.69, 4.58], [6.83, 4.6, 14.1], [5.65, 8.88, 7.53], [1.59, 6.04, 3.11], [1.05, 10.02, 5.23], [0.14, 11.74, 13.78], [1.09, 11.81, 9.0], [12.85, 12.73, 4.16], [5.82, 11.59, 2.19], [7.0, 1.38, 6.01], [13.93, 6.51, 10.63], [5.08, 8.01, 3.38], [6.26, 7.24, 11.14], [9.41, 9.9, 5.54], [10.14, 6.09, 12.59], [2.9, 9.4, 12.36], [13.47, 0.56, 7.37], [6.01, 13.93, 10.11], [7.8, 3.73, 9.77], [13.61, 3.04, 4.48], [8.01, 1.48, 12.91], [10.88, 11.64, 0.91], [14.51, 7.41, 14.16], [10.44, 1.36, 2.11], [9.82, 13.84, 8.98], [10.39, 3.99, 6.29], [0.16, 0.07, 0.8], [11.5, 14.55, 12.87], [12.14, 11.26, 8.2], [12.67, 8.97, 3.16], [2.93, 0.11, 8.21], [0.47, 6.1, 6.79], [4.37, 12.86, 5.38], [11.99, 5.19, 1.44], [3.95, 13.43, 13.57], [8.75, 12.96, 4.07], [7.93, 10.57, 11.35], [4.37, 4.86, 7.67], [11.53, 9.65, 11.64], [14.02, 3.4, 13.41], [3.42, 2.92, 0.75], [8.93, 8.08, 1.82], [2.69, 5.77, 12.36], [7.29, 4.46, 3.5], [4.14, 1.99, 11.41], [0.6, 3.45, 9.45], [11.36, 2.44, 10.54], [2.26, 10.42, 1.91], [9.48, 7.67, 9.21], [0.08, 0.04, 11.19], [6.47, 0.87, 1.98]]}}, "density": {"method": "The volume that VASP's r²SCAN+rVV10 gave after the learned potential's quench.", "known_error": "It was about 4% under the measured density in 32 chalcogenide glasses and films.", "g_per_cm3": 4.95}, "thermal_conductivity": {"method": "Calculated by the harmonic theory of Allen and Feldman, in r²SCAN+rVV10 without spin, by our plane-wave PAW DFT code. That relaxed the cell's atoms again at its volume, to 0.003 eV/Å, and found its force constants by perturbation theory, at 300 eV and Γ. They were interpolated to 4×4×4 wavevectors, with the long-ranged forces of the Born charges. A mode's diffusivity sums its couplings to the others by the heat flux, and we gave that sum's delta function a Gaussian's standard deviation of 0.33 meV, which is four spacings of the lower half of the modes. The modes have Bose–Einstein statistics, and the structure is frozen at every temperature. Anharmonicity, the long free paths of sound waves, any electrons' heat and a film's interfaces are left out.", "known_error": "It usually reads low, and it failed its check on changes. For about 35 chalcogenide glasses and films at room temperature, it gave a median of about 0.75 of the measured value, and 0.6 to 1.15 for eight in ten. Most bulk selenides read about 0.7, as did Ge₂Sb₂Te₅, the best-measured film, while one laboratory's films and two Te-rich glasses mostly read high. It followed the changes among bulk Ge–Ga–Se glasses, but among like tellurides it did worse than assuming none. Other temperatures are unchecked, and many such glasses soften or crystallise below 600 K.", "at_300_k_w_per_m_k": 0.138, "along_x_y_and_z_at_300_k_w_per_m_k": [0.139, 0.141, 0.134], "by_temperature_w_per_m_k": {"100 K": 0.128, "150 K": 0.133, "200 K": 0.136, "250 K": 0.137, "300 K": 0.138, "400 K": 0.138, "500 K": 0.139, "600 K": 0.139}}, "dielectric_response": {"method": "Perturbation theory in r²SCAN+rVV10 by our DFT code, on one shifted k-point, with the ions' part from the harmonic modes at Γ. One soft mode can dominate that part in a cell.", "known_error": "These weren't checked against measurements, and defect levels in a quenched cell's gap can inflate them. In 99 chalcogenide cells the electronic constant was a median 6% above that of a method in VASP, and the static one 9%. In this cell, the program warned that the k-points may be too few for this response.", "electronic_dielectric_constant": 14.7, "static_dielectric_constant": 29.1, "mean_born_charges_e": {"In": 2.57, "Si": 1.14, "Te": -1.66}}, "run_times": ["r²SCAN+rVV10 relaxation, perturbation theory with a field and Allen–Feldman sums in our DFT code (100 atoms): 868 s on 16 vCPUs (AMD EPYC)."]}